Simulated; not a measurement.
{"reaction": "[Ti(OEt)4]2 → 2 Ti(OEt)4", "what": "Splitting the dimer of tetraethoxotitanium, in the gas", "ligands": {"OEt": "ethoxo"}, "about": "Each species is calculated as one uncharged molecule in vacuum, in its lowest form found, whatever its form in a real solid, liquid or vapour. Molecules are chosen to fill series, and some have never been made.", "series": ["Splitting the dimer of M(OEt)4, in the gas", "Splitting the dimer of TiZ4, in the gas"], "method": {"program": "The DFT code, in Gaussian basis sets, with all electrons and scalar relativity (X2C).", "structures": "Shapes, conformers and spins were searched with the learned potential OrbMol-v2. The lowest few of each spin were then relaxed in PBE0-D3(BJ), which also gave the harmonic vibrations. That used x2c-TZVPPall on C and H, and the energies' basis on other atoms.", "energies": "Single points on those structures, each with a search for lower electronic states, in x2c-TZVPPall (quadruple zeta from K on) with added diffuse functions, and with no counterpoise correction. Open shells are unrestricted, and so is a singlet where that lowers it. Each species has the spin that is lowest in ωB97M-V, which is the main method. ωB97M(2) is a double hybrid.", "thermal_terms": "An ideal gas at 1 bar, of rigid rotors with PBE0-D3(BJ)'s unscaled harmonic vibrations. The entropy of modes under about 100 cm⁻¹ is damped by Grimme's formula. Only one conformer counts, so entropies and free energies of floppy molecules are rough. All the methods share these terms, and the spin–orbit shift.", "charges_and_bond_orders": "Intrinsic charges and spin populations come from the DFT code's own form of intrinsic atomic orbitals, and bond orders are Wiberg–Mayer indices in similar orbitals.", "spin_orbit_coupling": "Only degenerate radicals' first-order lowering is counted, from their PBE0 orbitals, or for a free atom from the DFT code's built-in PBE atom."}, "check_against_measurements": "This reaction counts as unchecked, as the check had too few cases like it. On 20 measured enthalpies of splitting dimers (halides of Li, Na, K, Al, Ga, In, Sn and Fe, and Al2Me6), ωB97M-V is off by a mean of 5 kJ/mol (3.1%), and passes the marks that were set beforehand.", "check_of_the_search": "Of 139 random reactions that were searched again, with 2.5 times the effort and other random starts, 0 of 263 species and 2 of 32 saddles came out over 4 kJ/mol lower. The largest fall in a barrier was 41 kJ/mol (13%). The reaction enthalpies moved by a mean of 0.1 kJ/mol (0.04%). That leaves out 1 whose repeat hadn't ended.", "products_less_reactants": {"enthalpy_at_298_K_kJ_per_mol": {"ωB97M-V": 121.8, "PBE0-D3(BJ)": 104.6, "r²SCAN-D4": 108.8, "ωB97M(2)": 127.7}, "agreement": "The 4 values agree on its sign. They span 23 kJ/mol, or 19% of ωB97M-V's.", "its_parts_kJ_per_mol": {"ωB97M-V electronic energy": 127.9, "spin–orbit shift": 0.0, "PBE0-D3(BJ) zero-point energy": -10.2, "heating to 298 K": 4.0}, "PBE0-D3(BJ)_entropy_at_298_K_J_per_mol_K": 269, "ωB97M-V_Gibbs_energy_at_1_bar_kJ_per_mol": {"298 K": 42, "500 K": -9, "700 K": -56}, "D3(BJ)_dispersion's_part_of_PBE0's_value_kJ_per_mol": 54.8}, "ceilings_on_the_rate": {"method": "A rough ceiling, as no path was searched: the equilibrium constant, times the rate at which the two products would rejoin if every collision of hard spheres 5 Å across did so, and at most kT/h. A barrier to rejoining, a change of spin or the need to line up makes the real rate lower, perhaps by powers of ten. It's the forward rate alone, in the high-pressure limit, so a small molecule at a reactor's pressure can be far slower, and a surface far faster. The rates aren't checked against measurements, and an error of 10 kJ/mol changes one 8-fold at 300 °C. The methods share their entropies, whose error can be tenfold too, and isn't in the spread.", "200 °C": {"log10_of_the_rate_per_s": {"ωB97M-V": 9.5, "PBE0-D3(BJ)": 11.4, "r²SCAN-D4": 10.9, "ωB97M(2)": 8.8}, "spread_across_methods_in_powers_of_ten": 2.5, "in_ωB97M-V": {"set_by": "the products' parting", "ΔH_kJ_per_mol": 119, "log10_of_the_prefactor_of_exp(−ΔH/RT)_per_s": 22.7}}, "300 °C": {"log10_of_the_rate_per_s": {"ωB97M-V": 11.6, "PBE0-D3(BJ)": 13.1, "r²SCAN-D4": 12.8, "ωB97M(2)": 11.1}, "spread_across_methods_in_powers_of_ten": 2.0, "at the cap that kT/h sets": ["PBE0-D3(BJ)"], "in_ωB97M-V": {"set_by": "the products' parting", "ΔH_kJ_per_mol": 118, "log10_of_the_prefactor_of_exp(−ΔH/RT)_per_s": 22.3}}, "400 °C": {"log10_of_the_rate_per_s": {"ωB97M-V": 13.0, "PBE0-D3(BJ)": 13.1, "r²SCAN-D4": 13.1, "ωB97M(2)": 12.6}, "spread_across_methods_in_powers_of_ten": 0.6, "at the cap that kT/h sets": ["PBE0-D3(BJ)", "r²SCAN-D4"], "in_ωB97M-V": {"set_by": "the products' parting", "ΔH_kJ_per_mol": 116, "log10_of_the_prefactor_of_exp(−ΔH/RT)_per_s": 22.1}}}, "species": [{"species": "[Ti(OEt)4]2", "name": "tetraethoxotitanium dimer", "formula": "C16H40O8Ti2", "spin": "singlet", "starts_relaxed": {"by the learned potential": 120, "by DFT, until clearly higher": 3}, "in_PBE0-D3(BJ)": {"bonds_to_the_centre": [{"ligand": "OEt", "count": 4, "distances_Å": {"Ti–O": 1.811}, "bond_order": 0.94, "relaxed_force_constant_N_per_m": 316, "ligand's_intrinsic_charge_e": -0.38}, {"ligand": "OEt", "count": 2, "distances_Å": {"Ti–O": 1.801}, "bond_order": 0.97, "relaxed_force_constant_N_per_m": 311, "ligand's_intrinsic_charge_e": -0.37}, {"ligand": "OEt", "count": 2, "binds": "bridging", "distances_Å": {"Ti–O": [1.934, 2.121]}, "sum_of_those_bonds'_orders": 0.91, "ligand's_intrinsic_charge_e": -0.41}], "angles_degrees": {"O–Ti–O": [72, 89, 90, 95, 97, 99, 114, 118, 123, 166]}, "distance_between_the_centres_Å": 3.281, "bond_order_between_the_centres": 0.0, "centre's_charge_e": {"intrinsic": 1.52, "Bader": 2.35}, "dipole_moment_D": 0.12, "highest_filled_level_eV": -7.43, "orbital_gap_eV": 6.46, "zero_point_energy_kJ_per_mol": 1485.6, "entropy_at_298_K_J_per_mol_K": 952, "strongest_harmonic_infrared_bands_[cm⁻¹,km/mol]": [[565, 411], [1149, 552], [1160, 546], [1171, 464], [1192, 424]], "atoms_Å": "Ti 0.000 0.000 0.000; C 1.442 -3.290 0.567; C 2.158 -1.985 0.291; O 1.360 -1.107 -0.452; H 1.165 -3.781 -0.368; H 2.082 -3.967 1.137; H 0.529 -3.113 1.139; H 2.447 -1.506 1.235; H 3.076 -2.173 -0.277; C 0.731 -0.781 3.860; C -0.104 0.148 3.006; O 0.438 0.282 1.729; H 0.763 -1.780 3.421; H 0.308 -0.860 4.864; H 1.754 -0.410 3.944; H -1.131 -0.233 2.925; H -0.157 1.138 3.477; C -3.523 0.589 0.163; C -2.905 -0.764 -0.114; O -1.570 -0.831 0.297; H -4.573 0.596 -0.136; H -3.006 1.375 -0.392; H -3.468 0.825 1.228; H -3.460 -1.550 0.410; H -2.968 -0.985 -1.187; C -0.885 3.364 1.114; C 0.355 2.984 0.340; O 0.134 1.864 -0.498; H -1.698 3.600 0.429; H -1.199 2.546 1.765; H -0.684 4.238 1.738; H 0.668 3.819 -0.295; H 1.177 2.749 1.023; Ti -0.388 2.031 -2.547; C -1.790 5.264 -3.289; C -2.525 4.024 -2.827; O -1.700 3.188 -2.065; H -1.411 5.826 -2.435; H -2.455 5.913 -3.863; H -0.942 4.994 -3.922; H -2.908 3.468 -3.693; H -3.386 4.305 -2.209; C -1.036 0.840 -6.468; C -0.484 1.928 -5.573; O -0.906 1.761 -4.254; H -2.127 0.841 -6.442; H -0.715 0.996 -7.500; H -0.688 -0.143 -6.146; H -0.822 2.908 -5.932; H 0.613 1.937 -5.608; C 3.174 1.413 -2.685; C 2.539 2.768 -2.460; O 1.204 2.799 -2.873; H 4.223 1.432 -2.383; H 2.665 0.643 -2.101; H 3.125 1.136 -3.740; H 3.083 3.540 -3.016; H 2.597 3.032 -1.397; C 0.539 -1.316 -3.640; C -0.720 -0.955 -2.887; O -0.526 0.167 -2.046; H 1.342 -1.547 -2.941; H 0.857 -0.490 -4.278; H 0.361 -2.188 -4.273; H -1.033 -1.794 -2.258; H -1.533 -0.731 -3.583"}}, {"species": "Ti(OEt)4", "name": "tetraethoxotitanium", "formula": "C8H20O4Ti", "spin": "singlet", "starts_relaxed": {"by the learned potential": 48, "by DFT, until clearly higher": 2}, "in_PBE0-D3(BJ)": {"bonds_to_the_centre": [{"ligand": "OEt", "count": 4, "distances_Å": {"Ti–O": 1.797}, "bond_order": 0.96, "relaxed_force_constant_N_per_m": 332, "ligand's_intrinsic_charge_e": -0.38}], "angles_degrees": {"O–Ti–O": [108, 109, 110, 111, 112]}, "centre's_charge_e": {"intrinsic": 1.49, "Bader": 2.32}, "dipole_moment_D": 0.45, "highest_filled_level_eV": -7.48, "orbital_gap_eV": 6.9, "zero_point_energy_kJ_per_mol": 737.7, "entropy_at_298_K_J_per_mol_K": 611, "strongest_harmonic_infrared_bands_[cm⁻¹,km/mol]": [[633, 507], [1165, 606], [1177, 682], [1180, 500], [3010, 320]], "atoms_Å": "Ti 0.000 0.000 0.000; C -1.296 -3.395 -0.333; C -0.127 -2.803 -1.092; O 0.410 -1.695 -0.432; H -0.987 -3.695 0.670; H -1.684 -4.275 -0.851; H -2.104 -2.667 -0.241; H 0.666 -3.551 -1.204; H -0.444 -2.513 -2.102; C -0.270 -1.049 3.322; C -1.507 -0.655 2.542; O -1.194 -0.013 1.341; H 0.328 -0.169 3.566; H 0.350 -1.735 2.740; H -0.547 -1.545 4.255; H -2.110 -1.545 2.324; H -2.131 0.019 3.139; C 0.124 2.941 -2.128; C -0.630 1.680 -2.489; O -0.761 0.816 -1.400; H 1.130 2.700 -1.778; H 0.208 3.597 -2.997; H -0.396 3.483 -1.336; H -1.635 1.932 -2.847; H -0.119 1.157 -3.307; C 1.264 2.766 1.908; C 2.169 1.668 1.393; O 1.510 0.810 0.512; H 0.404 2.343 2.430; H 0.894 3.377 1.083; H 1.805 3.414 2.600; H 3.030 2.101 0.872; H 2.564 1.080 2.231"}}], "notes_on_the_results": {"remarks": ["The dimer is bridged by 2 OEt."]}, "run_times": ["search over shapes, conformers and spins, with the learned potential OrbMol-v2, 2 runs (33 to 66 atoms): 413 to 2,469 s each on 4 vCPUs (AMD EPYC, Intel Xeon).", "PBE0-D3(BJ) relaxations and vibrations, in the DFT code (66 atoms): 209 s on one H200.", "single points in four functionals, with PBE0's charges and bond orders, in the DFT code (66 atoms): 58 s on one H200.", "PBE0-D3(BJ) relaxations and vibrations, in the DFT code (33 atoms): 264 s on 16 vCPUs (AMD EPYC).", "single points in four functionals, with PBE0's charges and bond orders, in the DFT code (33 atoms): 123 s on 16 vCPUs (AMD EPYC)."]}